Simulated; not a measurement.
{"formula": "La2Mg3Zn3Ge3", "space_group": "P-62m", "property": "relaxed structure and formation energy", "method": {"name": "r²SCAN", "program": "dft", "known_error": "On alloys and other crystals with few anions or none in our tests, it missed measured formation enthalpies by 0.05 eV per atom and volumes by 1.5% on average. Its competing phases and elements may have used any of our builds. Put on one zero, their energies agreed within 0.13 meV per atom in nine of ten, but about one magnetic run in fifty ended in another state."}, "notes": ["A learned potential took the relaxation's first steps, and DFT finished it. No distortion of lower symmetry was looked for, except any that an order of spins or orbitals brings, so the crystal may be unstable against one.", "The hull is built from a list of measured and predicted phases of these elements, in the same method. Most of those were relaxed by a learned potential and then loosely by DFT, which in a few left the potential's cell as it was.", "The states at the Fermi level are averaged over about 0.1 eV.", "Our list of phases has no other structure of this formula, so none was compared."], "values": {"formation_energy_eV_per_atom": -0.615, "energy_above_hull_meV_per_atom": 0, "cohesive_energy_eV_per_atom": 3.26, "band_gap_eV": 0.0, "states_at_fermi_level_per_eV_per_atom": 0.08, "unenhanced_sommerfeld_coefficient_mJ_per_K2_per_mol_of_atoms": 0.19, "density_g_per_cm3": 5.57, "volume_Å3_per_atom": 20.74, "magnetic_order": "none", "dimensions_of_bonding": 3, "is_polar": false, "nearest_neighbours_Å": {"Zn–Ge": 2.59, "Mg–Ge": 2.7, "La–Ge": 3.23}, "neighbours": {"La": "6 Ge at 3.23 Å, 3 Zn at 3.36 Å and 6 Mg at 3.57 Å", "Mg": "3 Ge (1 at 2.70 and 2 at 2.73 Å), 4 Zn at 2.85 Å and 4 La at 3.57 Å", "Zn": "2 Ge at 2.59 Å, 2 Zn at 2.62 Å, 4 Mg at 2.85 Å and 2 La at 3.36 Å", "Ge": "2 Zn at 2.59 Å, 3 Mg (1 at 2.70 and 2 at 2.73 Å) and 4 La at 3.23 Å"}, "shortest_distances_of_other_pairs_Å": {"Mg–Mg": 3.81}, "lowest_mixture_of_other_formulas": [{"formula": "LaZnGe", "space_group": "P6_3/mmc", "share_of_atoms": 0.364, "formation_energy_eV_per_atom": -0.802, "structure_is_by_analogy": true}, {"formula": "MgZn2", "space_group": "P6_3/mmc", "share_of_atoms": 0.227, "formation_energy_eV_per_atom": -0.165, "structure_is_from": "the Materials Project"}, {"formula": "La4Mg5Ge6", "space_group": "Cmc2_1", "share_of_atoms": 0.227, "formation_energy_eV_per_atom": -0.749}, {"formula": "Mg2Ge", "space_group": "Fm-3m", "share_of_atoms": 0.182, "formation_energy_eV_per_atom": -0.351, "structure_is_from": "the Materials Project"}], "energy_above_that_mixture_meV_per_atom": -52}, "structure": {"cell": {"a": 7.947, "c": 4.172}, "sites": [["La", "2c", "1/3", "2/3", 0], ["Mg", "3g", 0.2765, 0, 0.5], ["Zn", "3f", 0.8095, 0, 0], ["Ge", "3g", 0.6161, 0, 0.5]], "relaxed_in": "r²SCAN", "before_relaxation": {"source": "a calculated one, made by putting other elements into a structure from the Materials Project or the Crystallography Open Database and relaxing it with the learned potential PET-OMat", "space_group": "P-62m", "cell": {"a": 8.004, "c": 4.194}, "sites": [["La", "2c", "1/3", "2/3", 0], ["Mg", "3g", 0.2756, 0, 0.5], ["Zn", "3f", 0.8084, 0, 0], ["Ge", "3g", 0.6139, 0, 0.5]]}}, "notes_on_the_results": {"notes": ["The formation energy is relative to double hcp La, hcp Mg, hcp Zn and diamond Ge.", "No lower state came from starting with parallel spins.", "It has no gap, as the valence and conduction bands overlap, by at least 0.43 eV."]}, "run_times": {"relaxation_and_ground_state": ["The learned potential PET-MAD, first guess at the structure, which DFT may not use (11 atoms): 16 s on 4 vCPUs (AMD EPYC).", "r²SCAN single point, 5 runs (11 atoms): from 13 s (225 k-points, light settings) to 31 s (588 k-points) on 4 vCPUs (AMD EPYC), summing to 1.8 min.", "r²SCAN relaxation (11 atoms, 225 k-points, 5 steps): 11 s on 16 vCPUs (AMD EPYC).", "r²SCAN single point with band energies, 2 runs (11 atoms, 250 k-points): 14 s (bands at 120 k-points) and 18 s (bands at 294 k-points) on 16 vCPUs (AMD EPYC).", "r²SCAN single point with band energies, 2 runs (11 atoms, 250 k-points): 17 s (bands at 12 k-points) and 18 s (bands at 21 k-points) on 4 vCPUs (AMD EPYC).", "Together these used 22 vCPU-minutes."]}}